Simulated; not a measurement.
{"formula": "Nb3WS6", "space_group": "P6_322", "property": "band gap", "method": {"name": "HSE06, without phonons or spin–orbit coupling", "program": "dft", "known_error": "In our one test on a magnet of a 4d or 5d metal HSE06's gap was about 2 eV wider than the measured one, and in 44 magnetic insulators of 3d metals it missed by 0.7 eV on average."}, "notes": ["Whether the gap is direct is judged in the zone of the magnetic cell, which is twice as large as the crystal's primitive cell and folds its bands.", "HSE06 with spin–orbit coupling isn't set up here for magnets.", "Spin–orbit coupling, which is left out, may change this gap.", "An atomic sphere holds only a third to three quarters of a 4d or 5d ion's spin.", "The remaining notes are on the crystal's structure and ground state.", "The magnetic orders were compared without spin–orbit coupling, which is strong on W, and can change which is lowest.", "r²SCAN can give a metal moments that are too large, or that the real one lacks, and can choose the wrong order."], "caution": "Some of these results are doubtful; see the notes after them.", "values": {"band_gap_eV": 0.23, "gap_type": "indirect", "least_direct_gap_eV": 0.28, "band_gap_with_spin_orbit_eV": null, "sizes_of_the_largest_moments_within_atomic_spheres_μB": {"W": 0.54}}, "structure": {"cell": {"a": 5.79, "c": 12.242}, "sites": [["Nb", "2a", 0, 0, 0], ["Nb", "4f", "1/3", "2/3", 0.5038], ["W", "2c", "1/3", "2/3", 0.25], ["S", "12i", 0.0048, 0.336, 0.1288]], "relaxed_in": "r²SCAN", "starting_structure": "a guess, made by putting other elements into another crystal's structure, and relaxing or resizing it with learned potentials"}, "ground_state": {"method": "r²SCAN", "program": "dft", "energy_above_hull_meV_per_atom": 90, "band_gap_eV": 0.0, "band_gap_with_spin_orbit_eV": 0.0, "magnetic_order": "antiferromagnetic"}, "notes_on_the_results": {"notes": ["HSE06 can hold up moments and open a false gap in a compound of a 4d or 5d metal that is really a metal, as many ruthenates and molybdates are.", "The remaining notes are on the crystal's structure and ground state.", "The ground state's bands, in r²SCAN, touch or overlap only slightly, and that functional can close a real gap."]}, "run_times": {"this_property": ["HSE06 single point with band energies, 3 runs (40 atoms, 16 k-points, spin-polarised): from 4.5 min (bands at 5 k-points) to 5.2 min (bands at 7 k-points) on 32 vCPUs (Intel Xeon), summing to 15 min.", "PBEsol+U single point, 4 runs (40 atoms, 4 k-points, spin-polarised): 25 to 44 s each on 4 vCPUs (Intel Xeon), summing to 2.2 min.", "PBEsol+U search for the lowest filling of the orbitals (40 atoms, 4 k-points, spin-polarised, light settings): 6.8 min on 4 vCPUs (Intel Xeon).", "Together these used 8.4 vCPU-hours."]}}